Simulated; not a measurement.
{"material": "amorphous SiO₂/largely crystalline HfO₂ with an oxide layer of 50% Ge and 50% In", "family": "dipole layers between amorphous silica and largely crystalline hafnia", "design": {"dopant": "In", "codopant": "Ge", "share": 50}, "added_cations_1e14_per_cm2": {"Ge": 3.63, "In": 3.63}, "method": "Learned potentials made this structure. NEP89 quenched the two films, and PET-MAD relaxed them, and then, with every mass set to 25 u, melted the middle of the stack at 5000 K, held it at 3200 K for 4.5 ps, cooled it to 1400 K in 9 ps and then to 100 K, and relaxed it. r²SCAN at 500 eV (PAW, Γ point, dipole correction) then relaxed it for up to 12 steps, towards 0.12 eV/Å. Atoms tagged 0 stayed where the potentials put them, and those tagged 2 moved as one body. The undoped stacks' and crystalline oxides' values were calculated beforehand in the DFT code, with the same PAW files. A threshold shift is the vacuum step of a blank, which is the same stack with a layer of HfO₂, less this stack's.", "check_against_measurements": "This method missed its check: for six elements, differences between mean shifts were 0.32 V off, where 0.25 was allowed and predicting no change gives 0.44. That supports a large change's direction, and not its size. The other quantities are unchecked. No measured shift was compared for Ge. No measured shift was compared for In.", "limits": "There is no silicon channel, gate metal or fixed charge, and the layer was put at the interface by hand. The potentials have no explicit long-range electrostatics. PET-MAD's energies favour large dipoles more than r²SCAN's do, so it probably exaggerates differences between layers. The slab's free faces can set its gap. The melt's height is fixed by an assumed volume for each oxide, which the added thickness mostly repeats.", "note": "This is one small glass. Its step scatters from glass to glass by 0.6 to 1.2 V, depending on the layer, so only the mean of many is a prediction. A state's shares are as the DFT code divides it among the atoms, and another division would give other shares.", "zero_of_the_shifts": "The blank only adds HfO₂ to HfO₂, which should shift nothing, yet its vacuum step lies 0.26 ± 0.05 V from that of the stack with no layer, for an unknown cause. So the zero of these shifts is unsure by about that much, and those from the blank were mostly more negative than the measured ones. This layer's mean shift is negative from the blank and positive from the stack with no layer, so the calculation doesn't show which way it moves a threshold.", "threshold_shift_of_all_cells_V": {"mean": -0.031, "standard_error": 0.067, "cells": 126, "mean_from_the_stack_with_no_layer": 0.234}, "r2SCAN": {"vacuum_step_hafnia_less_silica_eV": -0.759, "slab_gap_eV": 2.628, "highest_filled_state_shares": {"Si": 0.0, "O": 0.94, "Hf": 0.05, "In": 0.0, "Ge": 0.0}, "lowest_empty_state_shares": {"Si": 0.03, "O": 0.54, "Hf": 0.01, "In": 0.39, "Ge": 0.04}, "threshold_shift_V": -0.785, "largest_force_left_eV_per_angstrom": 0.114, "dopants": {"Ge": {"effective_coordination_number": 4.29, "oxygen_bond_angstrom": 1.791, "share_of_its_oxygens_on_Si": 0.28, "share_of_its_oxygens_on_Hf": 0.67}, "In": {"effective_coordination_number": 4.26, "oxygen_bond_angstrom": 2.09, "share_of_its_oxygens_on_Si": 0.28, "share_of_its_oxygens_on_Hf": 0.67}}, "Si_O_Si_bridges": 42, "oxygens_on_one_Si": 12, "O_O_bonds": 0}, "structure_from_the_learned_potentials": {"cell_angstrom": [10.5, 10.5, 29.0], "elements": "Si O Si Si Si O O O O Si O O Si O O O O O Si O O Si O O Si Si O Si O Si O O O O Si O O Si O Si O O O Si Si O Si Si Si O Si O O O Si O O O O O O O O Si O O O O O Si O O Hf O Hf O O O O O O Hf O O O Hf Hf O Hf O O Hf Hf Hf O O Hf O Hf O O Hf Hf Hf O Hf O O O Hf O O Hf Hf Hf O O O O O O Hf O O Hf O O O O O O O O O O Hf O O Hf Hf O O O O In O O O In Ge Ge O Ge O In Ge O O O In O O O O O O", "tags": "0000100111000100000111001101100111011011100001101100001110011011110010002212121222122121222221112111211221222211221221211221112222211111121111111111111111111111111111", "positions_angstrom": [[8.664, 9.329, 6.273], [10.185, 8.838, 6.212], [7.684, 6.596, 6.126], [7.259, 2.282, 8.552], [6.673, 9.126, 11.056], [2.057, 10.131, 6.194], [5.978, 1.662, 7.758], [1.862, 6.519, 11.513], [4.806, 9.529, 14.466], [2.692, 2.322, 9.168], [9.453, 3.037, 5.279], [3.985, 9.291, 7.669], [4.941, 5.082, 6.299], [7.781, 10.257, 11.451], [10.035, 4.465, 7.528], [1.264, 8.725, 8.258], [8.048, 9.364, 7.793], [1.68, 3.224, 8.325], [7.469, 8.053, 8.592], [1.782, 5.395, 14.517], [3.55, 7.574, 9.821], [0.99, 1.921, 11.797], [6.226, 5.941, 5.783], [8.746, 0.332, 5.662], [5.144, 4.366, 9.245], [2.748, 7.841, 11.238], [8.416, 2.32, 7.436], [8.944, 0.519, 10.616], [4.042, 3.198, 9.464], [5.539, 1.998, 6.212], [4.389, 0.881, 5.942], [9.96, 5.718, 12.264], [10.344, 7.428, 10.121], [8.007, 1.508, 9.732], [3.386, 0.126, 6.983], [1.967, 1.825, 10.507], [0.452, 4.909, 9.95], [2.026, 5.938, 6.146], [7.64, 8.104, 10.187], [4.998, 8.302, 13.473], [6.664, 3.647, 9.245], [6.88, 1.986, 5.29], [7.811, 8.13, 5.525], [4.512, 8.522, 8.97], [0.859, 4.606, 8.442], [9.933, 10.022, 9.767], [0.459, 9.638, 16.319], [1.22, 8.806, 6.636], [0.353, 6.143, 11.005], [5.28, 5.222, 10.619], [9.922, 4.499, 5.899], [8.8, 5.603, 5.504], [1.813, 5.718, 7.747], [5.887, 7.891, 8.452], [5.92, 5.574, 14.936], [1.733, 0.975, 12.917], [6.252, 8.461, 12.453], [4.932, 5.23, 7.903], [3.539, 5.602, 5.681], [1.729, 9.069, 10.845], [9.975, 1.377, 11.512], [0.9, 5.006, 5.383], [5.31, 9.496, 10.181], [0.549, 8.844, 9.725], [9.924, 8.462, 15.98], [4.713, 4.62, 15.368], [4.967, 3.49, 5.988], [1.839, 7.519, 5.893], [7.372, 8.428, 16.216], [8.409, 1.913, 5.865], [7.998, 6.759, 7.74], [3.024, 1.074, 8.227], [6.16, 5.317, 22.195], [7.272, 3.567, 21.905], [7.065, 9.004, 18.113], [9.993, 0.064, 21.707], [0.891, 6.949, 18.279], [7.603, 1.818, 23.719], [2.281, 5.436, 16.959], [4.794, 1.814, 23.671], [9.992, 3.56, 21.703], [3.496, 0.064, 23.294], [8.588, 8.714, 19.503], [2.024, 0.063, 21.902], [7.274, 0.069, 21.905], [9.776, 7.042, 19.584], [0.909, 1.814, 22.184], [5.823, 5.266, 20.026], [0.91, 8.814, 22.186], [2.352, 8.815, 23.716], [2.351, 1.817, 23.71], [8.748, 3.564, 23.292], [0.91, 5.313, 22.185], [9.733, 3.546, 19.606], [3.546, 7.511, 18.01], [0.837, 3.717, 18.312], [6.161, 8.818, 22.193], [0.526, 0.36, 15.293], [7.188, 5.26, 18.34], [8.58, 1.821, 19.864], [4.744, 0.067, 21.711], [2.94, 3.951, 15.824], [4.647, 7.152, 19.569], [8.748, 0.066, 23.294], [7.605, 5.315, 23.721], [4.471, 0.128, 19.618], [10.046, 1.815, 23.663], [4.795, 5.316, 23.669], [2.022, 7.064, 21.903], [6.158, 1.817, 22.194], [5.89, 9.007, 19.924], [5.946, 1.765, 19.945], [3.497, 7.063, 23.295], [3.494, 3.564, 23.294], [9.683, 0.031, 19.552], [9.991, 7.063, 21.703], [4.794, 8.814, 23.666], [8.792, 6.608, 17.77], [2.351, 5.314, 23.715], [0.596, 8.833, 20.049], [5.721, 0.182, 17.728], [8.75, 7.065, 23.294], [7.604, 8.821, 23.72], [3.406, 3.159, 17.65], [4.523, 3.56, 19.507], [3.396, 8.892, 20.094], [4.743, 7.065, 21.71], [10.046, 5.312, 23.66], [4.743, 3.564, 21.711], [2.023, 3.566, 21.898], [10.046, 8.81, 23.662], [0.881, 3.396, 12.384], [0.546, 1.668, 19.969], [8.584, 5.31, 19.865], [3.026, 0.08, 18.132], [2.128, 8.774, 18.53], [0.61, 5.337, 20.109], [7.272, 7.068, 21.91], [7.222, 1.919, 18.328], [0.064, 4.524, 13.808], [1.861, 8.771, 16.322], [1.233, 3.009, 15.064], [5.957, 3.604, 18.072], [3.287, 5.273, 19.543], [1.975, 1.857, 18.466], [9.065, 3.284, 14.379], [5.34, 6.91, 14.262], [6.726, 4.657, 13.793], [6.469, 4.136, 11.762], [7.418, 2.881, 14.224], [1.735, 1.401, 14.59], [6.238, 7.089, 18.32], [1.742, 5.296, 18.645], [3.352, 1.665, 15.29], [1.14, 6.847, 15.85], [8.541, 7.115, 16.076], [8.287, 0.202, 17.989], [0.414, 10.234, 17.857], [6.686, 1.972, 15.53], [5.089, 0.571, 15.704], [3.665, 8.118, 12.53], [7.068, 5.761, 16.085], [8.459, 3.527, 17.991], [6.969, 2.392, 12.583], [3.443, 1.897, 19.995], [9.698, 6.096, 15.174]]}, "structure_after_r2SCAN": {"cell_angstrom": [10.5, 10.5, 29.0], "elements": "Si O Si Si Si O O O O Si O O Si O O O O O Si O O Si O O Si Si O Si O Si O O O O Si O O Si O Si O O O Si Si O Si Si Si O Si O O O Si O O O O O O O O Si O O O O O Si O O Hf O Hf O O O O O O Hf O O O Hf Hf O Hf O O Hf Hf Hf O O Hf O Hf O O Hf Hf Hf O Hf O O O Hf O O Hf Hf Hf O O O O O O Hf O O Hf O O O O O O O O O O Hf O O Hf Hf O O O O In O O O In Ge Ge O Ge O In Ge O O O In O O O O O O", "tags": "0000100111000100000111001101100111011011100001101100001110011011110010002212121222122121222221112111211221222211221221211221112222211111121111111111111111111111111111", "positions_angstrom": [[8.664, 9.329, 6.273], [10.185, 8.838, 6.212], [7.684, 6.596, 6.126], [7.259, 2.282, 8.552], [6.657, 9.139, 11.051], [2.057, 10.131, 6.194], [5.978, 1.662, 7.758], [1.813, 6.553, 11.496], [4.708, 9.641, 14.387], [2.696, 2.326, 9.167], [9.453, 3.037, 5.279], [3.985, 9.291, 7.669], [4.941, 5.082, 6.299], [7.774, 10.26, 11.451], [10.035, 4.465, 7.528], [1.264, 8.725, 8.258], [8.048, 9.364, 7.793], [1.68, 3.224, 8.325], [7.469, 8.053, 8.592], [1.566, 5.492, 14.45], [3.528, 7.59, 9.812], [0.939, 1.988, 11.777], [6.226, 5.941, 5.783], [8.746, 0.332, 5.662], [5.15, 4.359, 9.232], [2.7, 7.87, 11.21], [8.416, 2.32, 7.436], [8.926, 0.518, 10.602], [4.056, 3.182, 9.448], [5.539, 1.998, 6.212], [4.389, 0.881, 5.942], [9.871, 5.774, 12.212], [10.306, 7.438, 10.076], [7.97, 1.5, 9.736], [3.386, 0.126, 6.983], [1.967, 1.884, 10.522], [0.446, 4.921, 9.942], [2.026, 5.938, 6.146], [7.626, 8.114, 10.188], [4.918, 8.388, 13.435], [6.665, 3.654, 9.217], [6.88, 1.986, 5.29], [7.811, 8.13, 5.525], [4.512, 8.522, 8.97], [0.859, 4.606, 8.442], [9.902, 10.03, 9.733], [0.168, 9.758, 16.21], [1.22, 8.806, 6.636], [0.312, 6.166, 10.98], [5.241, 5.216, 10.608], [9.922, 4.499, 5.899], [8.8, 5.603, 5.504], [1.813, 5.718, 7.747], [5.887, 7.891, 8.452], [5.718, 5.644, 14.9], [1.661, 1.058, 12.912], [6.201, 8.502, 12.447], [4.932, 5.23, 7.903], [3.539, 5.602, 5.681], [1.68, 9.093, 10.821], [9.951, 1.402, 11.462], [0.9, 5.006, 5.383], [5.304, 9.511, 10.16], [0.514, 8.853, 9.702], [9.642, 8.592, 15.817], [4.487, 4.707, 15.293], [4.967, 3.49, 5.988], [1.839, 7.519, 5.893], [7.11, 8.544, 16.15], [8.409, 1.913, 5.865], [7.998, 6.759, 7.74], [3.024, 1.074, 8.227], [5.842, 5.482, 22.115], [6.953, 3.732, 21.824], [6.786, 9.129, 18.052], [9.675, 0.23, 21.627], [0.613, 7.104, 18.185], [7.284, 1.983, 23.638], [2.025, 5.572, 16.884], [4.475, 1.979, 23.59], [9.674, 3.725, 21.622], [3.177, 0.229, 23.213], [8.29, 8.869, 19.446], [1.705, 0.228, 21.821], [6.955, 0.234, 21.825], [9.495, 7.206, 19.511], [0.59, 1.979, 22.104], [5.522, 5.429, 19.957], [0.592, 8.979, 22.106], [2.033, 8.98, 23.636], [2.033, 1.982, 23.63], [8.43, 3.729, 23.211], [0.592, 5.478, 22.105], [9.435, 3.709, 19.519], [3.259, 7.675, 17.923], [0.551, 3.88, 18.239], [5.842, 8.983, 22.113], [0.264, 0.49, 15.193], [6.906, 5.422, 18.283], [8.286, 1.989, 19.761], [4.426, 0.232, 21.63], [2.706, 4.084, 15.775], [4.345, 7.303, 19.487], [8.429, 0.232, 23.213], [7.286, 5.48, 23.64], [4.173, 0.283, 19.546], [9.727, 1.98, 23.583], [4.476, 5.481, 23.589], [1.704, 7.229, 21.822], [5.839, 1.982, 22.114], [5.592, 9.156, 19.853], [5.645, 1.922, 19.846], [3.178, 7.228, 23.214], [3.175, 3.729, 23.213], [9.377, 0.186, 19.469], [9.672, 7.228, 21.623], [4.476, 8.979, 23.586], [8.522, 6.792, 17.711], [2.033, 5.479, 23.635], [0.296, 8.992, 19.965], [5.428, 0.279, 17.678], [8.432, 7.23, 23.214], [7.286, 8.986, 23.64], [3.135, 3.321, 17.6], [4.241, 3.715, 19.442], [3.084, 9.05, 20.011], [4.424, 7.23, 21.63], [9.728, 5.477, 23.58], [4.424, 3.73, 21.631], [1.705, 3.731, 21.818], [9.728, 8.975, 23.582], [0.752, 3.453, 12.368], [0.246, 1.817, 19.877], [8.296, 5.474, 19.795], [2.722, 0.246, 18.047], [1.836, 8.936, 18.449], [0.32, 5.507, 20.027], [6.954, 7.233, 21.83], [6.942, 2.083, 18.216], [-0.126, 4.583, 13.782], [1.581, 8.909, 16.218], [1.017, 3.098, 15.042], [5.676, 3.777, 18.008], [2.994, 5.435, 19.469], [1.69, 2.028, 18.403], [8.868, 3.324, 14.324], [5.188, 6.986, 14.217], [6.551, 4.686, 13.807], [6.203, 4.018, 11.838], [7.216, 2.933, 14.326], [1.542, 1.493, 14.575], [5.939, 7.234, 18.247], [1.456, 5.459, 18.566], [3.154, 1.775, 15.26], [0.902, 6.972, 15.769], [8.3, 7.245, 16.0], [7.992, 0.345, 17.916], [0.097, 10.323, 17.753], [6.488, 2.071, 15.67], [4.853, 0.65, 15.685], [3.601, 8.202, 12.484], [6.837, 5.858, 16.059], [8.181, 3.695, 17.9], [6.638, 2.318, 12.757], [3.143, 2.053, 19.93], [9.462, 6.178, 15.135]]}, "run_times": ["melt and quench of 2 cells with the learned potential PET-MAD, 64 runs (166 atoms): 2,093 to 8,731 s each on 4 vCPUs (AMD EPYC, Intel Xeon).", "r²SCAN relaxation, 128 runs (166 atoms): 123 to 1,197 s each on 16 vCPUs (AMD EPYC, Intel Xeon).", "HSE06 single point, 4 runs (166 atoms): 577 to 977 s each on 16 vCPUs (AMD EPYC, Intel Xeon)."]}